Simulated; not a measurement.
{"title": "The resistivity that dilute C adds to RhSi", "method": "Plane-wave PAW DFT in our DFT code, at 570 eV with a Fermi–Dirac smearing of 0.1 eV. In a small cell of 64 sites, r²SCAN relaxed each defect from one or more shaken starts with no symmetry, and the lowest end was searched for lower electronic and magnetic states in each functional but LAK, which is run without spin, and only where r²SCAN finds no moment. A moment that gains under 0.01 eV is dropped. That form, and up to two within 0.2 eV of it, were then relaxed with their symmetry held in a large cell of 192 sites at the crystal's own lattice, which chose between them. The resistivity is that of a lone defect in the infinite metal, to all orders in the large cell's self-consistent potential (on 3×3×3 k-points), and is averaged over its equivalent sites and orientations. One at.% is one defect for each 100 of the crystal's atoms. PBEsol, RPBE and LAK take the same structure, scaled to their own volume of the crystal. It's the cold, dilute limit, with no phonons, clusters or Kondo effect, and with no spin–orbit coupling unless that is named.", "our tests": "In our r²SCAN tests on about ten symmetric defects in six good metals, a denser mesh or a smearing of 0.04 eV changed the resistivity by at most 2%, and a cell of half the size by at most 4% (or 5% for one very weak scatterer). On 28 impurities' places, about twice as many fresh starts of the same kinds found nothing lower by more than about 0.01 eV, but other kinds of start often did. The functionals' spread is no bound on the error. Every guest between the sites also had a separate search, which began with it in a host atom's place. That found a lower form for about one in twelve, all in compounds, and their records give that form or tell of it. About half of all the guests between the sites also had a wider search in VASP, which led to a form lower than ours for about 4% of them, so some of the rest probably have one too. Where H, B, C, N, O, F, P, S, Cl or Ar stands for a host atom, it was also searched from farther off that site. That found a lower form or pair at about one site in five, as their records say. Other guests had that search only in a few roomy hosts. About 600 of the searched sites also had a wider search in VASP, which led to a still lower form or pair at about 4% of them, so some of the rest probably have one too.", "lab check": "This method passed its lab check on elemental metals. The main method differed from the measured residual resistivities of 67 solutes and vacancies, in 12 elemental metals, by 30% on average, where our limit for passing is 35%. The 6 vacancies were off by a factor of 1.6 on average (5 too high), and the 12 solutes in cobalt by a factor of 1.6 on average (11 too low). The worst was a magnetic solute, too low by a factor of 4.9 in r²SCAN, but within a quarter in three other functionals. The main method differed from 6 less certain values, among them Ru's only two, by a factor of 2.3 on average. We found no measurement for Rh, Ir or a compound.", "host": {"formula": "RhSi", "structure": "MnP type", "space group": "Pnma (62)", "a, b and c in r²SCAN, Å": [5.545, 3.095, 6.372]}, "defects": [{"defect": "C between the sites", "the added resistivity in the dilute limit, in µΩ·cm per at.%, as a mean over directions": {"r²SCAN": 225.0, "PBEsol": 234.0, "RPBE": 242.0, "LAK": 223.0}, "the methods' range, as % of their mean": 8, "that resistivity along each axis, in r²SCAN": {"a": 486.0, "b": 34.8, "c": 155.0}, "that resistivity from the small cell, in r²SCAN": {"relaxed": 241.0}, "the relaxed defect, in r²SCAN": {"nearest atoms' distances from it, Å (and those of their sites in the perfect crystal)": ["2 Si at 1.85 (1.63)", "1 Rh at 1.90 (1.41)", "1 Si at 1.95 (1.87)", "1 Rh at 2.20 (2.28)"], "largest move of a host atom, Å": 0.5, "swelling of the crystal at a fixed number of sites, Å³, from the stress": 9.9, "Bader charge, e": -2.09, "host atoms' median Bader charges, e": {"Si": 0.81, "Rh": -0.81}}, "search": {"starts": 7, "of which ended in this form": 2, "next lowest ends, in r²SCAN": [{"eV higher, in the large cell": 0.01, "nearest atoms": {"Si": 3}, "shortest distance, Å": 1.76}, {"eV higher, in the large cell": 0.04, "nearest atoms": {"Si": 1, "Rh": 3}, "shortest distance, Å": 1.86}, {"eV higher, in the small cell": 1.1, "nearest atoms": {"Si": 4, "Rh": 4}, "shortest distance, Å": 2.02}]}, "doubts": ["Some of these results are doubtful; see the notes after them."], "notes_on_the_results": {"doubts": ["Defects add very much in this crystal, as they do in semimetals. The value is only the slope at vanishing concentration, with the pure, cold crystal's Fermi level. A whole at.% would shift and blur the bands, and may add far less, as it may at room temperature.", "Another form lies within 0.04 eV, and may be the real one."]}}, {"defect": "C on the Si site", "the added resistivity in the dilute limit, in µΩ·cm per at.%, as a mean over directions": {"r²SCAN": 70.0, "PBEsol": 66.7, "RPBE": 73.6, "LAK": 75.3}, "the methods' range, as % of their mean": 12, "that resistivity along each axis, in r²SCAN": {"a": 154.0, "b": 12.8, "c": 43.4}, "that resistivity from the small cell, in r²SCAN": {"relaxed": 59.9, "with the host's atoms left on their sites": 51.7}, "the relaxed defect, in r²SCAN": {"nearest atoms' distances from it, Å (and those of their sites in the perfect crystal)": ["2 Rh at 2.12 (2.19)", "1 Rh at 2.23 (2.40)", "2 Rh at 2.26 (2.42)"], "largest move of a host atom, Å": 0.17, "distance from the site's middle, Å": 0.44, "swelling of the crystal at a fixed number of sites, Å³, from the stress": -4.6, "Bader charge, e": -0.6, "host atoms' median Bader charges, e": {"Si": 0.8, "Rh": -0.81}}, "search": {"starts": 7, "of which ended in this form": 5, "next lowest ends, in r²SCAN": [{"eV higher, in the large cell": 0.08, "nearest atoms": {"Rh": 4, "Si": 2}, "shortest distance, Å": 2.18}]}, "doubts": ["Some of these results are doubtful; see the notes after them."], "notes_on_the_results": {"doubts": ["Defects add very much in this crystal, as they do in semimetals. The value is only the slope at vanishing concentration, with the pure, cold crystal's Fermi level. A whole at.% would shift and blur the bands, and may add far less, as it may at room temperature."]}}, {"defect": "C begun on the Rh site, with a host atom displaced", "the added resistivity in the dilute limit, in µΩ·cm per at.%, as a mean over directions": {"r²SCAN": 279.0, "PBEsol": 275.0, "RPBE": 293.0, "LAK": 294.0}, "the methods' range, as % of their mean": 7, "that resistivity along each axis, in r²SCAN": {"a": 604.0, "b": 62.6, "c": 171.0}, "that resistivity from the small cell, in r²SCAN": {"relaxed": 276.0, "with the host's atoms left on their sites": 207.0}, "the relaxed defect, in r²SCAN": {"nearest atoms' distances from it, Å (and those of their sites in the perfect crystal)": ["1 Si at 1.87 (1.69)", "1 Si at 1.87 (3.21)", "1 Si at 1.88 (1.85)", "1 Si at 2.05 (2.06)", "1 Rh at 2.25 (2.29)"], "largest move of a host atom, Å": 1.38, "distance from the site's middle, Å": 1.0, "swelling of the crystal at a fixed number of sites, Å³, from the stress": -1.2, "Bader charge, e": -2.66, "host atoms' median Bader charges, e": {"Si": 0.81, "Rh": -0.8}}, "search": {"starts": 8, "of which ended in this form": 2, "next lowest ends, in r²SCAN": [{"eV higher, in the large cell": 0.2, "nearest atoms": {"Si": 3, "Rh": 1}, "shortest distance, Å": 1.87}, {"eV higher, in the small cell": 0.57, "nearest atoms": {"Si": 4, "Rh": 1}, "shortest distance, Å": 1.88}, {"eV higher, in the small cell": 0.64, "nearest atoms": {"Si": 3, "Rh": 1}, "shortest distance, Å": 1.87}]}, "doubts": ["Some of these results are doubtful; see the notes after them."], "notes_on_the_results": {"doubts": ["Defects add very much in this crystal, as they do in semimetals. The value is only the slope at vanishing concentration, with the pure, cold crystal's Fermi level. A whole at.% would shift and blur the bands, and may add far less, as it may at room temperature.", "A host atom has moved 1.38 Å from its site, so the name says only how the defect began, and the method is less reliable for it."]}}], "where it sits": {"about": "Each place's energy over the lowest one's, in eV, with any host atom that it replaces returned to the crystal. Vibrations are left out, and this doesn't say how much dissolves. The energies depend on the host's chemical potentials, and are given at the two outer bounds, where one of its own point defects costs nothing. A compound that forms a second phase first can stop an eV or more short of either. A functional is left out if those defects lack it, or if in it they would form by themselves. A place that is lowest at both bounds is lowest at any composition, and otherwise these don't settle it.", "at the bound that is rich in Rh": {"between the sites": {"r²SCAN": 1.55, "PBEsol": 1.69, "RPBE": 1.38}, "on the Si site": {"r²SCAN": 0.0, "PBEsol": 0.0, "RPBE": 0.0}, "begun on the Rh site, with a host atom displaced": {"r²SCAN": 3.58, "PBEsol": 3.71, "RPBE": 3.26}}, "at the bound that is rich in Si": {"between the sites": {"r²SCAN": 1.07, "PBEsol": 1.0, "RPBE": 0.96}, "on the Si site": {"r²SCAN": 2.62, "PBEsol": 2.32, "RPBE": 2.41}, "begun on the Rh site, with a host atom displaced": {"r²SCAN": 0.0, "PBEsol": 0.0, "RPBE": 0.0}}, "halfway between those": {"between the sites": {"r²SCAN": 0.0, "PBEsol": 0.18, "RPBE": 0.0}, "on the Si site": {"r²SCAN": 0.01, "PBEsol": 0.0, "RPBE": 0.03}, "begun on the Rh site, with a host atom displaced": {"r²SCAN": 0.49, "PBEsol": 0.69, "RPBE": 0.46}}}, "series": ["The resistivity of C between the sites in conductors for wiring (those whose own defects typically add over 60 µΩ·cm per at.%)", "The resistivity of foreign atoms between the sites of RhSi", "The resistivity of C in place of an atom in conductors for wiring (those whose own defects typically add over 60 µΩ·cm per at.%)", "The resistivity of foreign atoms on the Si site of RhSi", "The resistivity of foreign atoms on the Rh site of RhSi"], "structures, in r²SCAN": {"crystal": {"primitive vectors, Å": [[0.0, -3.0947, 0.0], [-5.545, 0.0, 0.0], [0.0, 0.0, -6.3721]], "atoms, Å": ["Si -1.7534 -2.3211 -0.3642", "Si -3.7915 -0.7737 -6.008", "Si -4.5259 -2.3211 -2.8219", "Si -1.0191 -0.7737 -3.5502", "Rh -2.7604 -2.3211 -4.4763", "Rh -2.7846 -0.7737 -1.8959", "Rh -5.5329 -2.3211 -5.0819", "Rh -0.0121 -0.7737 -1.2902"], "supercell, in primitive vectors": [[-3, 2, 0], [-3, -2, 0], [3, 0, 2]]}, "C between the sites": {"place in the crystal, Å": [-2.192, -0.774, -0.614], "nearest atoms, from there": ["C 0 0 0", "Si 0.452 1.758 0.373", "Si 0.452 -1.758 0.373", "Rh -0.664 0 -1.781", "Si -1.591 0 1.134", "Rh 2.089 0 -0.69", "Rh -0.569 1.628 2.607", "Rh -0.569 -1.628 2.607", "Rh 2.226 1.586 1.924", "Rh 2.226 -1.586 1.924", "Rh -3.311 0 -0.666", "Si 1.189 0 -3.179", "Rh -0.591 -3.137 -1.282", "Rh -0.591 3.137 -1.282", "Si 1.169 0 3.432", "Si -2.343 1.607 -2.255", "Si -2.343 -1.607 -2.255", "Si -1.618 3.115 0.992", "Si -1.618 -3.115 0.992", "Rh 2.177 -3.119 -0.677", "Rh 2.177 3.119 -0.677", "Si 3.919 0 0.968", "Rh -3.331 1.56 1.907", "Rh -3.331 -1.56 1.907", "Si 3.179 1.555 -2.209", "Si 3.179 -1.555 -2.209"]}, "C on the Si site": {"place in the crystal, Å": [-1.753, -2.321, -0.364], "nearest atoms, from there": ["C 0.339 0 -0.281", "Rh -0.963 -1.425 -1.447", "Rh -0.963 1.425 -1.447", "Rh 1.669 0 1.512", "Rh 1.732 -1.457 -0.936", "Rh 1.732 1.457 -0.936", "Rh -1.062 0 2.354", "Si -2.006 1.487 0.744", "Si -2.006 -1.487 0.744", "Si -0.009 -3.075 0", "Si -0.009 3.075 0", "Si 0.71 1.514 3.162", "Si 0.71 -1.514 3.162", "Si 0.743 -1.543 -3.206", "Si 0.743 1.543 -3.206", "Si -2.754 0 -2.464", "Si 2.807 0 -2.513", "Si 3.501 -1.553 0.719", "Si 3.501 1.553 0.719", "Rh 1.758 -3.078 1.634", "Rh 1.758 3.078 1.634", "Rh -1.005 3.056 2.268", "Rh -1.005 -3.056 2.268", "Rh -3.8 0 1.663", "Rh -3.781 1.527 -0.92", "Rh -3.781 -1.527 -0.92", "Rh -0.99 0 -4.106"]}, "C begun on the Rh site, with a host atom displaced": {"place in the crystal, Å": [-2.76, -2.321, -4.476], "nearest atoms, from there": ["C -0.498 -0.092 -0.86", "Si 0.683 -0.845 0.381", "Si -0.987 1.608 -1.495", "Si 1.734 1.536 0.9", "Si -1.817 -0.02 1.7", "Si 0.942 -0.026 -2.319", "Si -1.046 -1.712 -1.626", "Rh -2.729 -0.027 -0.567", "Rh 2.736 -0.093 -0.602", "Rh -0.024 1.467 2.519", "Rh -0.082 -1.502 2.519", "Rh 0.017 3.191 0.006", "Rh 0.011 -3.202 -0.025", "Si -1.746 3.074 1.647", "Si -1.763 -3.102 1.642", "Si 1.003 3.101 -2.253", "Si 1.023 -3.119 -2.279", "Si 3.726 -0.099 1.609", "Rh -0.021 1.58 -3.811", "Rh 2.769 3.065 -0.612", "Rh -0.03 -1.614 -3.863", "Si -3.795 1.556 0.911", "Rh -2.758 3.115 -0.594", "Rh 2.805 -3.067 -0.64", "Si -3.806 -1.571 0.927", "Rh -2.782 -3.122 -0.608", "Si 1.01 -0.046 4.113"]}}, "run_times": ["r²SCAN relaxation of the perfect crystal in our DFT code (8 atoms): 25 s on 8 vCPUs (AMD EPYC).", "r²SCAN relaxations from several starts, without symmetry, in our DFT code, 3 runs (64 to 65 atoms): 1,216 to 2,508 s each on 16 vCPUs (AMD EPYC, Intel Xeon, Intel Xeon 6975P-C).", "r²SCAN relaxation in our DFT code, 7 runs (192 to 193 atoms): 458 to 759 s each on 16 vCPUs (AMD EPYC, Intel Xeon, Intel Xeon 6975P-C).", "r²SCAN search for lower electronic states in our DFT code, 3 runs (64 to 65 atoms): 433 to 591 s each on 16 vCPUs (AMD EPYC, Intel Xeon).", "PBEsol stresses of the perfect crystal, for its volume, in our DFT code (8 atoms): 35 s on 8 vCPUs (AMD EPYC).", "PBEsol search for lower electronic states in our DFT code, 3 runs (64 to 65 atoms): 131 to 245 s each on 16 vCPUs (AMD EPYC, Intel Xeon).", "RPBE stresses of the perfect crystal, for its volume, in our DFT code (8 atoms): 33 s on 8 vCPUs (AMD EPYC).", "RPBE search for lower electronic states in our DFT code, 3 runs (64 to 65 atoms): 168 to 280 s each on 16 vCPUs (AMD EPYC, Intel Xeon).", "r²SCAN residual resistivity in our DFT code, 8 runs (64 to 193 atoms): 118 to 1,164 s each on 16 vCPUs (AMD EPYC, AMD EPYC 9755, Intel Xeon, Intel Xeon 6975P-C).", "PBEsol residual resistivity in our DFT code, 2 runs (192 to 193 atoms): 504 to 1,068 s each on 16 vCPUs (Intel Xeon, Intel Xeon 6975P-C).", "RPBE residual resistivity in our DFT code, 2 runs (192 to 193 atoms): 973 to 1,258 s each on 16 vCPUs (Intel Xeon).", "LAK stresses of the perfect crystal, for its volume, in our DFT code (8 atoms): 53 s on 8 vCPUs (AMD EPYC).", "LAK residual resistivity in our DFT code, 2 runs (192 to 193 atoms): 416 to 776 s each on 16 vCPUs (AMD EPYC, Intel Xeon).", "r²SCAN single point on the perfect supercell in our DFT code, 2 runs (64 to 192 atoms): 18 to 45 s each on 16 vCPUs (AMD EPYC).", "PBEsol single point on the perfect supercell in our DFT code (192 atoms): 60 s on 16 vCPUs (Intel Xeon).", "RPBE single point on the perfect supercell in our DFT code (192 atoms): 29 s on 16 vCPUs (AMD EPYC).", "r²SCAN stresses of the perfect crystal, for its volume, in our DFT code (8 atoms): 57 s on 8 vCPUs (AMD EPYC).", "PBEsol residual resistivity in our DFT code, in which at least one calculation stopped for want of memory: 600 s on 16 vCPUs (Intel Xeon).", "PBEsol residual resistivity in our DFT code (192 atoms): 34 s on one H100.", "RPBE residual resistivity in our DFT code, in which at least one calculation stopped for want of memory: 391 s on 16 vCPUs (Intel Xeon).", "RPBE residual resistivity in our DFT code (192 atoms): 39 s on one H100.", "LAK residual resistivity in our DFT code, in which at least one calculation stopped for want of memory: 415 s on 16 vCPUs (AMD EPYC 9R45).", "LAK residual resistivity in our DFT code (192 atoms): 40 s on one H100."]}